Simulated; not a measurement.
{"formula": "RbCdAsF6", "space_group": "P312", "property": "spin–orbit splittings at the band edges", "method": {"name": "r²SCAN with spin–orbit coupling", "program": "dft", "known_error": "In our tests on 11 semiconductors with no atom heavier than tellurium, r²SCAN's split-off energies were typically 5% under the measured ones (in Carrier and Wei, arXiv:cond-mat/0403409), while its gaps are usually too narrow, and its spin splittings have had only one test against measurement (Sakano et al., arXiv:1205.3005)."}, "notes": ["The bands, and so the gap, were made self-consistent with spin–orbit coupling, with no atom moved.", "Coordinates of k are in the reciprocal axes of the conventional cell.", "The remaining notes are on the crystal's structure and ground state.", "The gap of a halide in r²SCAN is typically 25 to 35% too narrow, by our tests."], "values": {"r²SCAN_gap_without_the_coupling_eV": 4.61, "r²SCAN_gap_with_the_coupling_eV": 4.59, "valence_top_at": "near k = (0.67, −0.33, 0.17)", "conduction_bottom_at": "near k = (0.33, 0.33, 0.17)", "valence_spin_splitting_meV": 3, "conduction_spin_splitting_meV": 80}, "structure": {"cell": {"a": 5.819, "c": 5.86}, "sites": [["Rb", "1a", 0, 0, 0], ["Cd", "1d", "1/3", "2/3", 0.5], ["As", "1f", "2/3", "1/3", 0.5], ["F", "6l", 0.3898, 0.0225, 0.6942]], "relaxed_in": "r²SCAN", "starting_structure": "a calculated one from the Alexandria database"}, "ground_state": {"method": "r²SCAN", "program": "dft", "energy_above_hull_meV_per_atom": 153, "magnetic_order": "none"}, "notes_on_the_results": {"notes": ["Without the coupling, neither edge is a threefold level that lies clear of the other bands, so no split-off energy is given.", "Spins at the valence edge: the band's two branches lie 2.6 meV apart. The edge is a valley away from the k-points at which time reversal makes them meet, so it has no linear coefficient.", "Spins at the conduction edge: the band's two branches lie 80 meV apart, with their spins along [0 0 1]. The edge is a valley away from the k-points at which time reversal makes them meet, so it has no linear coefficient. Of such points the band comes nearest to the edge at M, 21 meV higher, near which its branches part by 2αk, with α of 0.13 eV Å roughly along [0 3 1] and next to nothing across it."]}, "run_times": {"this_property": ["r²SCAN+SOC single point with band energies (9 atoms, 4×4×4 k-mesh, with a search for the band edges over many further k-points): 20 s on 16 vCPUs (Intel Xeon)."]}}